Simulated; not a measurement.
{"formula": "Tl2MoO4", "space_group": "C2", "property": "second-order optical susceptibility", "method": {"name": "r²SCAN perturbation theory to third order, for the electrons at low frequency with the ions held", "program": "The DFT code, with our own scripts for the figures over directions", "known_error": "In our tests on 17 crystals with gaps over 1.5 eV in r²SCAN, a main entry was typically 15% from the one measured with infrared light and at worst 3 times it, in NaNO₂, and small entries were far rougher."}, "notes": ["The response has local fields but no excitons, and keeps r²SCAN's own gap, which is about 3.5 eV on its k-mesh, though a mesh can miss the band edges.", "d is half of χ⁽²⁾, in Voigt's notation with x along a, y along b and z normal to both. Symmetry, and Kleinman's at low frequency, gives the entries that aren't listed, and all change sign in the inverted crystal.", "A powder's d is Kurtz and Perry's root mean square over orientations, which ignores phase matching. The largest d is a size, without its sign.", "The tests that give the known error had no compound of Tl.", "The values leave out spin–orbit coupling.", "The remaining notes are on the crystal's structure and ground state.", "In a wide-gap oxide of Ti, V, Nb, Ta, Mo or W, the gap in r²SCAN is typically 0 to 15% below the measured edge of absorption, by our tests.", "With spin–orbit coupling a gap in r²SCAN is usually too narrow, so it needn't be nearer the real one than the gap without."], "values": {"powder_d_pm_per_V": 2.73, "largest_d_with_pump_and_harmonic_polarised_alike_pm_per_V": 4.25, "light_polarised_for_that_d": "at θ = 87° from z and φ = 33° from x", "d_pm_per_V": {"d16": 3.93, "d23": -2.01, "d22": -1.82, "d14": 0.36}, "refractive_indices_for_light_polarised": {"along b": 2.04, "at θ = 16° from z and φ = 180° from x": 2.045, "at θ = 74° from z and φ = 0° from x": 2.103}, "miller_ratio_pm_per_V": 0.079}, "structure": {"cell": {"a": 10.454, "b": 6.498, "c": 8.046, "beta": 91.41}, "sites": [["Tl", "2a", 0, 0, 0], ["Tl", "2b", 0, 0.0422, 0.5], ["Tl", "4c", 0.164, 0.4974, 0.8183], ["Mo", "4c", 0.1609, 0.5194, 0.3075], ["O", "4c", 0.0506, 0.726, 0.3024], ["O", "4c", 0.0841, 0.3152, 0.1973], ["O", "4c", 0.1981, 0.437, 0.5125], ["O", "4c", 0.1973, 0.0928, 0.7943]], "relaxed_in": "r²SCAN", "starting_structure": "a measured one from the Crystallography Open Database"}, "ground_state": {"method": "r²SCAN", "program": "dft", "energy_above_hull_meV_per_atom": 0, "magnetic_order": "none"}, "notes_on_the_results": {"notes": ["Miller's ratio is the powder's d over the cube of the mean linear susceptibility. The run bounds its own numerical error at 0.01 pm/V in an entry of d."]}, "run_times": {"this_property": ["r²SCAN DFPT Raman tensors and χ⁽²⁾ with their ground state (14 atoms, 18 k-points, 48-point k-mesh for the density and further k-points of its own for the field's response): 2.2 min on 16 vCPUs (Intel Xeon)."]}}